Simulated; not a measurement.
{"material": "InSe on GeBi₂Te₄", "family": "stacked monolayers of unlike semiconductors", "design": {"first": "GeBi2Te4", "second": "InSe"}, "what": "The band offsets of one monolayer on another. The barrier for an electron is the second sheet's conduction edge less the first's, and for a hole the first's valence edge less the second's. Where a sheet's two faces are of different elements, the one named last faces the other sheet. A polar sheet's free structure may be given either way up. No sheet's stability was tested. Structures are Cartesian, in Å.", "method": "The programs are VASP 6.6.1 (our patched build r9) and our DFT code, both without spin polarisation. Each free sheet is relaxed in r²SCAN+rVV10 in VASP, within its structure type, after a rough relaxation in PBEsol. Its band edges against the vacuum are from HSE06 in VASP, plus a shift by spin–orbit coupling. Its r²SCAN edges, which are given for comparison, are also VASP's, without the coupling. For GeBi₂Te₄, the spin–orbit shift is the difference between HSE06's bands with and without the coupling, in our DFT code. That sheet's bands are then interpolated onto a finer k-mesh, with the help of r²SCAN's bands with the coupling, also from our DFT code. For InSe, the spin–orbit shift is from r²SCAN in VASP. A slightly strained common cell gives the spacing, the binding and the dipole that joining makes, which is added to the offsets. The stack is relaxed in r²SCAN+rVV10 in VASP, with no dipole correction, and then in our DFT code, with a dipole correction, to forces of 0.03 eV/Å. Its binding and dipole are from single points in r²SCAN+rVV10 in our DFT code, with a dipole correction and without spin–orbit coupling. The common cell stands for a twisted or incommensurate stack, on which the spacing and binding depend. The sheets' mixing of states and screening of each other are left out, as are excitons, and an alloy is one ordered cell. The check against measurements used only VASP, with spin–orbit shifts from r²SCAN, so the steps in our DFT code are untested against measurement.", "check_against_measurements": {"summary": "No barrier for electrons was scored against a measurement in this family. Five between dichalcogenides of Mo, W or Pt were missed by 0.07 eV on average (Baranowski 2017, Li 2021, Catanzaro 2023, Zhao 2024, Zhang 2025). The one that was found for another sheet, from MoS₂ into BN, is converted from two measurements for holes that disagree (Xing 2020, Huberich 2026), and the calculation is 1.3 eV under their mean. The barrier for holes failed its check, mostly through doubtful measurements that it missed by up to 2.8 eV, as from WSe₂ into SnS₂ (Zribi 2019). It was 0.4 to 0.5 eV too small into BN from three dichalcogenides (Ulstrup 2019, Sushko 2020, Magorrian 2022), and 0.4 too large from MoSe₂ into PbI₂ (Xiao 2020). From WS₂ into GaS it is 0.97 eV, against 0.58 for stoichiometric GaS and 0.92 for a sulphur-poor film (Lu 2021). The least change below is a guess from those misses. No binding energy was checked.", "properties": {"barrier for electrons": {"bar": "unchecked", "least_change_taken_as_resolved": "0.6 eV"}}, "failed": {"barrier for holes": "an error in a change of 1.12 eV, against a bar of 0.35 and 1.07 for predicting no change, mostly through three doubtful measurements among nine"}}, "first": {"name": "GeBi2Te4", "formula": "GeBi2Te4", "structure_type": "seven planes, like GeBi₂Te₄", "edges_against_the_facing_vacuum_eV": {"r2SCAN": {"valence": -5.325, "conduction": -4.1}, "HSE06": {"valence": -5.469, "conduction": -4.064}, "HSE06_with_spin_orbit_shift": {"valence": -5.32, "conduction": -4.788}}, "edges_in_this_cell's_zone": ["0.39 Å⁻¹ from Γ", "Γ"], "gap_eV": 0.532, "least_direct_gap_eV": 0.641, "vacuum_rise_from_far_to_facing_side_eV": -0.0, "before_relaxing": {"symbols": ["Ge", "Te", "Te", "Bi", "Bi", "Te", "Te"], "cell": [[4.359044, 0.0, 0.0], [-2.179522, 3.775043, 0.0], [0.0, 0.0, 25.003277]], "positions": [[0.0, -0.0, 12.501639], [0.0, 2.516695, 10.839221], [2.179522, 1.258348, 14.164056], [2.179522, 1.258348, 8.738239], [0.0, 2.516695, 16.265038], [0.0, -0.0, 7.0], [0.0, -0.0, 18.003277]]}, "relaxed": {"symbols": ["Ge", "Te", "Te", "Bi", "Bi", "Te", "Te"], "cell": [[4.322099, 0.0, 0.0], [-2.161049, 3.743047, 0.0], [0.0, 0.0, 25.002492]], "positions": [[0.0, 0.0, 12.501247], [0.0, 2.495365, 10.846058], [2.161049, 1.247682, 14.156435], [2.161049, 1.247682, 8.742916], [-0.0, 2.495365, 16.259577], [0.0, 0.0, 7.000001], [0.0, 0.0, 18.002493]]}}, "second": {"name": "InSe", "formula": "InSe", "structure_type": "like GaSe, with pairs of bonded cations", "edges_against_the_facing_vacuum_eV": {"r2SCAN": {"valence": -6.247, "conduction": -4.191}, "HSE06": {"valence": -6.51, "conduction": -4.098}, "HSE06_with_spin_orbit_shift": {"valence": -6.481, "conduction": -4.092}}, "edges_in_this_cell's_zone": ["0.26 Å⁻¹ from Γ", "Γ"], "gap_eV": 2.388, "least_direct_gap_eV": 2.426, "vacuum_rise_from_far_to_facing_side_eV": 0.0, "before_relaxing": {"symbols": ["Se", "In", "In", "Se"], "cell": [[4.0348, 0.0, 0.0], [-2.0174, 3.494239, 0.0], [0.0, 0.0, 19.238218]], "positions": [[0.0, 2.329493, 7.0], [0.0, 0.0, 8.199109], [0.0, 0.0, 11.039109], [0.0, 2.329493, 12.238218]]}, "relaxed": {"symbols": ["Se", "In", "In", "Se"], "cell": [[4.011502, 0.0, 0.0], [-2.005751, 3.474063, 0.0], [0.0, 0.0, 19.338105]], "positions": [[-0.0, 2.316042, 7.0], [-0.0, 0.0, 8.276036], [-0.0, 0.0, 11.062069], [-0.0, 2.316042, 12.338105]]}}, "alignment": "type I, with both carriers lowest in GeBi₂Te₄", "barriers_from_first_into_second_eV": {"electron": 0.723, "hole": 1.133}, "stack": {"principal_strains": [[0.0265, 0.0265], [-0.0246, -0.0246]], "spacing_A": 3.495, "rigid_binding_meV_per_A2": 12.86, "rise_of_second_sheet_by_the_dipole_eV": 0.028, "before_relaxing": {"symbols": ["Ge", "Te", "Te", "Bi", "Bi", "Te", "Te", "Ge", "Te", "Te", "Bi", "Bi", "Te", "Te", "Ge", "Te", "Te", "Bi", "Bi", "Te", "Te", "Ge", "Te", "Te", "Bi", "Bi", "Te", "Te", "Ge", "Te", "Te", "Bi", "Bi", "Te", "Te", "Ge", "Te", "Te", "Bi", "Bi", "Te", "Te", "Ge", "Te", "Te", "Bi", "Bi", "Te", "Te", "Se", "In", "In", "Se", "Se", "In", "In", "Se", "Se", "In", "In", "Se", "Se", "In", "In", "Se", "Se", "In", "In", "Se", "Se", "In", "In", "Se", "Se", "In", "In", "Se", "Se", "In", "In", "Se", "Se", "In", "In", "Se"], "cell": [[11.738678, 0.0, 0.0], [-5.86934, 10.165993, 0.0], [0.0, 0.0, 33.769597]], "positions": [[7.546293, 1.452285, 12.501246], [5.030861, 0.968189, 10.846057], [5.869339, 3.388664, 14.156434], [5.869339, 3.388664, 8.742915], [5.030861, 0.968189, 16.259576], [7.546293, 1.452285, 7.0], [7.546293, 1.452285, 18.002492], [6.707815, 5.809139, 12.501246], [4.192384, 5.325044, 10.846057], [5.030861, 7.745518, 14.156434], [5.030861, 7.745518, 8.742915], [4.192384, 5.325044, 16.259576], [6.707815, 5.809139, 7.0], [6.707815, 5.809139, 18.002492], [3.353908, 2.904569, 12.501246], [0.838476, 2.420474, 10.846057], [1.676954, 4.840949, 14.156434], [1.676954, 4.840949, 8.742915], [0.838476, 2.420474, 16.259576], [3.353908, 2.904569, 7.0], [3.353908, 2.904569, 18.002492], [0.0, 0.0, 12.501246], [3.353906, 9.681898, 10.846057], [10.061724, 1.936379, 14.156434], [10.061724, 1.936379, 8.742915], [3.353906, 9.681898, 16.259576], [0.0, 0.0, 7.0], [0.0, 0.0, 18.002492], [2.51543, 7.261424, 12.501246], [-1e-06, 6.777328, 10.846057], [0.838476, 9.197803, 14.156434], [0.838476, 9.197803, 8.742915], [-1e-06, 6.777328, 16.259576], [2.51543, 7.261424, 7.0], [2.51543, 7.261424, 18.002492], [-0.838478, 4.356854, 12.501246], [8.384769, 3.872759, 10.846057], [-2.515431, 6.293233, 14.156434], [-2.515431, 6.293233, 8.742915], [8.384769, 3.872759, 16.259576], [-0.838478, 4.356854, 7.0], [-0.838478, 4.356854, 18.002492], [-1.676955, 8.713708, 12.501246], [-4.192386, 8.229613, 10.846057], [2.515431, 0.484094, 14.156434], [2.515431, 0.484094, 8.742915], [-4.192386, 8.229613, 16.259576], [-1.676955, 8.713708, 7.0], [-1.676955, 8.713708, 18.002492], [-1.646447, 5.817774, 26.769597], [-3.602893, 6.947329, 25.493561], [-3.602893, 6.947329, 22.707528], [-1.646447, 5.817774, 21.431492], [2.266446, 5.817774, 26.769597], [0.309999, 6.947329, 25.493561], [0.309999, 6.947329, 22.707528], [2.266446, 5.817774, 21.431492], [6.179338, 5.817774, 26.769597], [4.222892, 6.947329, 25.493561], [4.222892, 6.947329, 22.707528], [6.179338, 5.817774, 21.431492], [0.31, 2.42911, 26.769597], [-1.646447, 3.558664, 25.493561], [-1.646447, 3.558664, 22.707528], [0.31, 2.42911, 21.431492], [4.222892, 2.42911, 26.769597], [2.266446, 3.558664, 25.493561], [2.266446, 3.558664, 22.707528], [4.222892, 2.42911, 21.431492], [8.135785, 2.42911, 26.769597], [6.179338, 3.558664, 25.493561], [6.179338, 3.558664, 22.707528], [8.135785, 2.42911, 21.431492], [-3.602894, 9.206438, 26.769597], [0.31, 0.17, 25.493561], [0.31, 0.17, 22.707528], [-3.602894, 9.206438, 21.431492], [0.309999, 9.206438, 26.769597], [4.222893, 0.17, 25.493561], [4.222893, 0.17, 22.707528], [0.309999, 9.206438, 21.431492], [4.222891, 9.206438, 26.769597], [8.135785, 0.17, 25.493561], [8.135785, 0.17, 22.707528], [4.222891, 9.206438, 21.431492]]}, "relaxed": {"symbols": ["Ge", "Te", "Te", "Bi", "Bi", "Te", "Te", "Ge", "Te", "Te", "Bi", "Bi", "Te", "Te", "Ge", "Te", "Te", "Bi", "Bi", "Te", "Te", "Ge", "Te", "Te", "Bi", "Bi", "Te", "Te", "Ge", "Te", "Te", "Bi", "Bi", "Te", "Te", "Ge", "Te", "Te", "Bi", "Bi", "Te", "Te", "Ge", "Te", "Te", "Bi", "Bi", "Te", "Te", "Se", "In", "In", "Se", "Se", "In", "In", "Se", "Se", "In", "In", "Se", "Se", "In", "In", "Se", "Se", "In", "In", "Se", "Se", "In", "In", "Se", "Se", "In", "In", "Se", "Se", "In", "In", "Se", "Se", "In", "In", "Se"], "cell": [[11.738678, 0.0, 0.0], [-5.86934, 10.165993, 0.0], [0.0, 0.0, 33.866663]], "positions": [[7.555635, 1.433538, 12.480766], [5.013971, 0.955707, 10.856251], [5.854384, 3.37929, 14.104734], [5.856348, 3.378348, 8.79194], [5.019329, 0.953101, 16.14747], [7.531443, 1.445199, 7.118192], [7.520877, 1.429002, 17.827408], [6.697161, 5.8151, 12.483399], [4.181769, 5.323309, 10.861021], [5.023278, 7.745229, 14.093045], [5.020562, 7.738829, 8.799294], [4.175133, 5.323176, 16.131204], [6.69705, 5.798896, 7.120076], [6.717279, 5.797923, 17.8009], [3.33163, 2.897066, 12.482138], [0.83131, 2.414152, 10.850217], [1.669734, 4.841069, 14.096305], [1.661614, 4.836818, 8.803768], [0.822932, 2.413448, 16.154976], [3.342764, 2.897108, 7.118105], [3.31766, 2.913423, 17.819612], [-0.004608, -0.004727, 12.474511], [3.336195, 9.676551, 10.852361], [10.05298, 1.927161, 14.076878], [10.048367, 1.925317, 8.801301], [3.345303, 9.673503, 16.159325], [11.725516, -0.008675, 7.117095], [-6e-06, -0.00134, 17.849153], [2.514744, 7.235504, 12.471855], [-0.009542, 6.770395, 10.853958], [0.82258, 9.192961, 14.107194], [0.823045, 9.186814, 8.806481], [-0.010321, 6.77315, 16.170774], [2.503885, 7.254673, 7.11966], [2.515981, 7.277466, 17.843737], [-0.871777, 4.338843, 12.471805], [8.376462, 3.863123, 10.85864], [-2.519553, 6.279511, 14.103936], [-2.522374, 6.284528, 8.803689], [8.381272, 3.863403, 16.133593], [-0.848228, 4.347456, 7.11865], [-0.844034, 4.332141, 17.844963], [-1.686006, 8.731869, 12.471309], [-4.203765, 8.21578, 10.854545], [2.503206, 0.47387, 14.083768], [2.504834, 0.476985, 8.80158], [-4.193589, 8.228894, 16.152235], [-1.691109, 8.703597, 7.118569], [-1.689772, 8.700836, 17.854987], [-1.62722, 5.83659, 26.761513], [-3.592036, 6.965277, 25.447976], [-3.592574, 6.975199, 22.670934], [-1.650108, 5.85154, 21.314052], [2.264432, 5.816433, 26.765738], [0.325424, 6.959064, 25.418519], [0.325074, 6.962776, 22.632847], [2.278115, 5.794711, 21.329901], [6.188036, 5.841911, 26.781357], [4.220762, 6.960423, 25.456268], [4.198555, 6.965946, 22.681803], [6.168354, 5.824809, 21.399442], [0.324498, 2.429809, 26.761628], [-1.617518, 3.578774, 25.431852], [-1.600072, 3.592604, 22.650211], [0.332811, 2.438577, 21.295905], [4.234099, 2.419762, 26.774328], [2.284188, 3.554989, 25.440191], [2.286431, 3.539835, 22.661116], [4.276383, 2.428689, 21.364523], [8.176733, 2.436745, 26.772406], [6.200822, 3.567447, 25.486338], [6.208667, 3.565157, 22.719833], [8.162719, 2.475257, 21.351697], [-3.596609, 9.228553, 26.762206], [0.318317, 0.179488, 25.415812], [0.310104, 0.178769, 22.629018], [-3.598238, 9.216529, 21.305112], [0.332508, 9.213765, 26.755588], [4.23966, 0.166982, 25.429255], [4.243793, 0.149515, 22.646964], [0.339261, 9.219702, 21.293147], [4.235886, 9.227305, 26.763006], [8.152258, 0.186391, 25.425205], [8.150282, 0.191523, 22.641545], [4.220146, 9.203553, 21.306954]]}}, "run_times": ["HSE06 bands of a free sheet in our DFT code, on 12×12 k-points (7 atoms): 44 s on 16 vCPUs (Intel Xeon).", "HSE06 bands of a free sheet with spin–orbit coupling in our DFT code, on 12×12 k-points (7 atoms): 2,138 s on 16 vCPUs (Intel Xeon).", "r²SCAN bands of a free sheet with spin–orbit coupling in our DFT code, on 24×24 k-points (7 atoms): 29 s on 16 vCPUs (Intel Xeon).", "relaxation in r²SCAN+rVV10, in our DFT code (85 atoms): 98 s on 16 vCPUs (AMD EPYC).", "single point in r²SCAN+rVV10, in our DFT code, 3 runs (36 to 85 atoms): 24 to 93 s each on 16 vCPUs (AMD EPYC, Intel Xeon)."]}